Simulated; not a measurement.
{"formula": "NbMoCo6", "space_group": "Pmm2", "property": "orbital make-up of the electronic states", "method": {"name": "r²SCAN, with Löwdin's projections of the states", "program": "our DFT code", "known_error": "In our tests on 61 crystals, our DFT code and VASP agreed within 0.05 eV on a centre and 1 point on a share nine times in ten, but another choice of orbitals often changes a share by 10 to 60% of itself, and typically moves a centre by 0.1 eV, or by 0.3 for an early metal's d and 0.7 for a metal's p."}, "notes": ["Our DFT code projects the states on free atoms' orbitals, made orthogonal by Löwdin's method, and our own script averages over energy, so counts and shares are approximate.", "A shell's centre is the mean energy of the middle 80% of its filled states, over all its element's atoms, and its marks are the means around their 10% and 90% points. Its count includes its share of the bonds, so a formally empty shell has one too.", "Energies are from the Fermi level, and states are counted down to −12 eV, or −17 for Nb 4d and Mo 4d. A shell may have gaps between its marks, so its centre is a mean and needn't be a level. Weight in a distant band can pull a mark far out, and the centre too.", "Densities of states are of both spins, and are converged to about 5%, except beside narrow peaks and in dips. Those at the Fermi level are averaged over about 0.1 eV, so beside a steep edge they take in its tail.", "The rest of the states lies in shells that aren't named, such as most elements' outer s, or in no orbital, as between the atoms. Most metals' empty p shells aren't projected on, so their neighbours' counts and shares take in part of that weight.", "The remaining notes are on the crystal's structure and ground state.", "r²SCAN puts the magnetic metals Cr, Fe and Co too low in energy beside many of their compounds, so one that has been made can seem unstable, most of all where that element is among its competing phases.", "r²SCAN can give a metal moments that are too large, or that the real one lacks, and can choose the wrong order."], "structure": {"cell": {"a": 4.176, "b": 5.06, "c": 4.598}, "sites": [["Nb", "1a", 0, 0, 0], ["Mo", "1d", 0.5, 0.5, 0.2557], ["Co", "1b", 0, 0.5, 0.947], ["Co", "1c", 0.5, 0, 0.321], ["Co", "2g", 0, 0.2644, 0.4782], ["Co", "2h", 0.5, 0.2452, 0.7787]], "relaxed_in": "r²SCAN", "starting_structure": "a calculated one from the Open Quantum Materials Database"}, "values": {"filled_shells": {"Nb 4d": {"electrons_per_atom": 4.5, "centre_eV": -2.99, "lower_mark_eV": -5.2, "upper_mark_eV": -0.8}, "Mo 4d": {"electrons_per_atom": 5.5, "centre_eV": -3.05, "lower_mark_eV": -5.2, "upper_mark_eV": -0.8}, "Co 3d": {"electrons_per_atom": 7.7, "centre_eV": -2.6, "lower_mark_eV": -4.6, "upper_mark_eV": -0.9}}, "states_at_the_fermi_level_per_eV_per_atom": 0.56, "mean_states_per_eV_per_atom_in_ranges_from_the_fermi_level": {"−1.5 to 0 eV": 1.19, "−0.3 to 0 eV": 0.69, "0 to 0.3 eV": 0.72, "0 to 1.5 eV": 0.95}, "shares_at_the_fermi_level_percent": {"Co 3d": 64, "Mo 4d": 12, "Nb 4d": 9, "the rest": 15}, "states_at_the_fermi_level_per_eV_per_atom_of_its_element": {"Nb 4d": 0.4, "Mo 4d": 0.54, "Co 3d": 0.48}}, "ground_state": {"method": "r²SCAN", "program": "our DFT code", "energy_above_hull_meV_per_atom": 84, "magnetic_order": "antiferromagnetic"}, "notes_on_the_results": {"notes": ["Within 1.5 eV of the Fermi level the density of states, per eV and atom and averaged over about 0.1 eV, is highest (1.67) at −1.20 eV. Within 1.5 eV of the Fermi level it is lowest (0.56) at the Fermi level."]}, "run_times": {"this_property": ["Our DFT code, r²SCAN single point with density of states (16 atoms, 252 k-points, 1,456-point k-mesh for the density of states, spin-polarised): 1.9 min on 16 vCPUs (AMD EPYC)."]}}